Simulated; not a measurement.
{"formula": "YCd4O(BO3)3", "space_group": "Cm", "property": "surface energy and band edges", "of": {"face": "(1 3 0)", "terminations": ["O (out of CdO), with Cd at 0.66 Å beneath it as cut", "Cd (out of CdO), with O at 0.15 Å beneath it as cut"]}, "method": {"name": "r²SCAN on a slab", "program": "dft"}, "notes": ["The cut shares one plane's atoms unevenly between the two sides, and a face that ends in a whole plane can have very different values.", "The cut breaks 14.2 Cd–O (2.27 to 2.37 Å) and 2.0 Y–O (2.33 Å) bonds per nm², besides 2.0 Cd–O (2.77 Å) contacts, for the two new faces together.", "The slab's two sides differ, so its energy and stress are their means, and any pair of numbers is in the order of the terminations.", "The slab is bare and stoichiometric. A learned potential (PET-OMat) chose its cut.", "The remaining notes are on the crystal's structure and ground state.", "The gap in r²SCAN is typically 20 to 30% too narrow, by our tests."], "caution": "Some of these results are doubtful; see the notes after them.", "values": {"mean_surface_energy_J_per_m2": null, "ionisation_energy_eV": null, "electron_affinity_eV": null}, "structure": {"cell": {"a": 7.924, "b": 15.726, "c": 3.491, "beta": 99.99}, "sites": [["Y", "2a", 0.0006, 0, -0.0041], ["Cd", "4b", 0.1401, 0.3882, 0.3351], ["Cd", "4b", 0.2615, 0.184, 0.6337], ["B", "2a", 0.3693, 0, 0.7062], ["B", "4b", 0.4513, 0.3039, 0.0868], ["O", "2a", 0.195, 0, 0.5832], ["O", "2a", 0.8236, 0, 0.4231], ["O", "4b", 0.0879, 0.1417, 0.0681], ["O", "4b", 0.2901, 0.324, 0.8919], ["O", "4b", 0.4556, 0.0763, 0.7671], ["O", "4b", 0.476, 0.2323, 0.3129]], "relaxed_in": "r²SCAN", "starting_structure": "a measured one from the Crystallography Open Database", "slab": {"atoms": 90, "thickness_A": 21.8, "surface_cell": {"a": 3.49, "b": 14.17, "gamma": 84.2}}}, "ground_state": {"method": "r²SCAN", "program": "dft", "energy_above_hull_meV_per_atom": 5, "magnetic_order": "none"}, "notes_on_the_results": {"notes": ["As cut, the slab has an electric field inside, from a polar cut or from charge that passes between its sides, and it wasn't relaxed. Another termination of this face needn't have one. Such a field tilts a slab's levels, and makes its energy depend on its thickness. So its figures are unreliable, and none is given as a value."], "on_the_method": {"known_error": "None applies, since it gives no value."}}, "run_times": {"this_property": ["The learned potential PET-OMat, first guess at the structure, which DFT may not use (18 atoms): 16 s on 4 vCPUs (AMD EPYC).", "The learned potential PET-OMat, screening and relaxations of candidate slabs, 5 runs (at most 128 atoms): from 2.1 min (1 face) to 8.7 min (12 faces) on 16 vCPUs (AMD EPYC), summing to 28 min.", "r²SCAN single point, 12 runs: from 14 s (36 atoms, 18 k-points, cell with vacuum) to 5.7 min (108 atoms, 42 k-points, cell with vacuum) on 16 vCPUs (AMD EPYC), summing to 19 min.", "r²SCAN single point, 6 runs: from 19 s (18 atoms, 63 k-points) to 29 s (18 atoms, 81 k-points) on 4 vCPUs (AMD EPYC), summing to 2.4 min.", "r²SCAN relaxation in a fixed cell, 2 runs (15 k-points, cell with vacuum): 34 s (36 atoms, 7 steps) and 51 s (54 atoms, 9 steps) on 16 vCPUs (AMD EPYC).", "r²SCAN single point with band energies (54 atoms, 18 k-points, bands at 38 k-points, cell with vacuum): 73 s on 16 vCPUs (AMD EPYC).", "r²SCAN single point with band energies, 2 runs (18 atoms, bands at 1 k-point): 16 s (45 k-points) and 18 s (48 k-points) on 4 vCPUs (AMD EPYC).", "HSE06 single point with band energies (18 atoms, 48 k-points, bands at 1 k-point): 16 s on 16 vCPUs (AMD EPYC).", "HSE06 single point (36 atoms, 8 k-points, cell with vacuum): 64 s on 16 vCPUs (AMD EPYC).", "Together these used 14 vCPU-hours.", "These runs were for 5 cuts of its faces together."]}}